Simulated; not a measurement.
{"formula": "Bi4Ge3O12", "space_group": "I-43d", "property": "the gap in a hybrid that is tuned to an exact condition in this crystal", "method": {"name": "an optimally tuned hybrid, starting from the crystal as relaxed in r²SCAN", "program": "Our DFT code; Quantum ESPRESSO 7.5 and the patched development version 8.0dev_s227 for the tuning; Wannier90 4.0.3", "run_in": "an optimally tuned hybrid with spin–orbit coupling", "in_general": "It is a PBE-based variant of Wing et al.'s hybrid (arXiv:2012.03278). Exact exchange has a share 1/ε∞ at long range. At short range it is tuned until removing an electron from a valence Wannier function costs its level's depth. Elements beyond Ni bring spin–orbit coupling. On 16 simple solids' measured cells, ours missed measured gaps by 0.13 eV on average, 0.4 at worst, allowing for omitted zero-point motion. Quantum ESPRESSO gives the energies, Wannier90 the function, pydefect the images' term and our DFT code the bands. Our own scripts find the share and the function's level and spread, and take spin–orbit coupling and off-mesh edges from a simpler hybrid.", "caveats": ["With r²SCAN's permittivity in place of a hybrid's, this version's gaps lay 0.1 eV under the published method's on average in 16 solids, and 0.3 eV under at most."]}, "notes": ["The crystal as relaxed in r²SCAN was calculated, with no atom moved, in a hybrid based on PBE whose share of exact exchange changes smoothly with the distance between electrons, from one value to another, and is half-way at 1.3 Å. That distance, set by a range parameter of 0.2 per bohr, is held fixed. Quantum ESPRESSO and Wannier90 tuned the share, and our DFT code gave the bands.", "The share at short range was tuned on a Wannier function of the topmost isolated valence bands (36 per formula unit), the one whose mean level was highest in a first trial. Its centre is at O, and its spread is 1.01 Å².", "None of the solids behind this hybrid's stated error has an element beyond Ba, so its error here may be larger."], "values": {"band_gap_by_the_optimally_tuned_hybrid_in_eV": 5.13, "excess_of_the_least_direct_gap_over_the_band_gap_by_the_optimally_tuned_hybrid_in_eV": 0.05, "tuned_share_of_exact_exchange_at_short_range_in_%": 24.5, "spread_of_the_Wannier_function_that_it's_tuned_on_in_Å²": 1.01}, "structure": {"cell": {"a": 10.543}, "sites": [["Bi", "16c", 0.0865, 0.0865, 0.0865], ["Ge", "12a", 0.375, 0, 0.25], ["O", "48e", 0.0383, 0.1238, 0.6804]], "relaxed_in": "r²SCAN", "starting_structure": "a measured one from the Crystallography Open Database"}, "notes_on_the_results": {"notes": ["At long range the share is 23.8%, the inverse of the electronic permittivity, which by perturbation theory in r²SCAN is 4.20.", "In exact theory, taking an electron out of the highest filled level costs just that level's depth. A solid's bands are too spread out to show whether a hybrid obeys this, so it is asked of the function. In a cell of 38 atoms, with 0.59 eV added for the hole's periodic images, taking the electron out cost 0.02 eV more than the depth at a share of 24%, and 0.25 eV less than the depth at a share of 30%. A straight line through those gives the tuned share, 24.5%. An error of a tenth in the images' term would move that by 1.3 points.", "Band gap in the tuned hybrid, with spin–orbit coupling: 5.13 eV, indirect, from H to a point near k = (0.79, 0.2, 0.2). At their nearest, the two edges' k-points lie 0.21 Å⁻¹ apart. The least direct gap is 5.17 eV, at a point near k = (0.73, 0.07, 0). Without the coupling the band gap is 5.60 eV. Here k is in the reciprocal axes of the conventional cell."]}, "run_times": {"this_calculation": ["Our DFT code, r²SCAN DFPT permittivity and Born charges with their ground state (38 atoms, 3×3×3 k-mesh): 87 s on 16 vCPUs (AMD EPYC).", "pydefect, image-charge correction: 1 s on 4 vCPUs (AMD EPYC).", "Our DFT code, PBE-based global hybrid single point with band energies (38 atoms, 2×2×2 k-mesh, bands at 3 k-points): 96 s on 16 vCPUs (AMD EPYC).", "Our DFT code, range-separated hybrid single point (38 atoms, 2×2×2 k-mesh): 33 s on 16 vCPUs (AMD EPYC).", "Our DFT code, r²SCAN+SOC single point with band energies (38 atoms, 3×3×3 k-mesh, with a search for the band edges over many further k-points): 20 min on 16 vCPUs (AMD EPYC).", "Our DFT code, PBE-based global hybrid+SOC single point with band energies (38 atoms, 2×2×2 k-mesh, bands at 4 k-points): 37 min on 8 vCPUs (Intel Xeon)."]}}